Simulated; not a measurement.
{"material": "amorphous Zr₄₅Hf₃₄Y₂₁ oxynitride with 8% N", "nominal_atomic_percent": {"Hf": 12.05, "N": 5.17, "O": 59.4, "Y": 7.44, "Zr": 15.95}, "how_its_cells_were_made": "The learned potential PET-MAD-S 1.6 cooled 6 melts of about 100 atoms (starting temperature 4400 to 4500 K) at 96 to 290 K/ps, with its pressure corrected to DFT's, to 45% of their starting temperature, and then to 300 K in a few ps. VASP, in r²SCAN+rVV10 without spin, then relaxed each glass's atoms and volume at 0 K. Springs kept the hot anions from pairing. So fast a quench leaves more disorder than a real glass has, and the composition may really crystallise or unmix.", "cell": "Number 4 of 6. One cell's values scatter about the glass's.", "atoms_in_the_cell": {"Hf": 12, "N": 5, "O": 59, "Y": 7, "Zr": 16}, "structure": {"method": "A learned potential's quench, last relaxed in r²SCAN+rVV10 by our DFT code.", "cubic_cell_side_angstrom": 10.899, "positions_angstrom": {"Hf": [[3.26, 0.13, 5.03], [2.52, 7.55, 2.16], [5.42, 2.97, 6.67], [0.34, 9.99, 3.04], [3.49, 0.02, 1.37], [10.18, 3.47, 5.42], [4.17, 5.85, 7.86], [2.04, 5.25, 10.61], [6.68, 4.73, 9.62], [7.59, 3.74, 3.36], [5.22, 8.06, 4.28], [9.27, 1.34, 2.29]], "N": [[3.19, 0.96, 3.2], [6.84, 1.82, 3.05], [3.54, 9.0, 4.75], [4.97, 1.32, 5.31], [6.15, 4.77, 7.64]], "O": [[9.15, 2.4, 4.05], [8.52, 5.45, 9.5], [4.2, 2.07, 8.21], [0.97, 3.91, 6.65], [10.02, 9.08, 1.44], [5.71, 1.16, 10.01], [0.61, 4.16, 3.98], [7.46, 8.53, 0.72], [6.18, 6.25, 0.05], [4.35, 4.65, 9.57], [9.59, 9.63, 6.14], [0.37, 1.11, 2.59], [7.79, 3.0, 9.98], [0.13, 5.68, 9.95], [6.86, 1.65, 7.26], [1.29, 8.98, 7.26], [0.71, 8.06, 3.53], [1.04, 1.02, 8.52], [3.08, 6.64, 6.32], [4.72, 7.23, 2.53], [5.97, 6.74, 5.55], [9.07, 4.2, 6.96], [2.18, 3.34, 9.54], [10.38, 3.19, 9.29], [8.59, 7.46, 3.53], [2.08, 9.59, 1.98], [3.93, 10.16, 8.06], [1.28, 8.36, 10.56], [6.77, 9.92, 6.67], [4.78, 1.66, 1.35], [9.18, 10.55, 3.48], [7.82, 0.23, 1.2], [3.23, 4.0, 1.06], [9.52, 8.22, 9.36], [8.51, 3.18, 1.53], [5.77, 3.7, 0.33], [1.07, 10.17, 4.91], [2.37, 6.22, 8.82], [5.79, 4.44, 2.84], [8.85, 4.94, 4.5], [0.47, 6.35, 5.72], [0.52, 3.55, 0.77], [3.58, 4.06, 6.69], [6.47, 9.54, 3.77], [10.01, 0.99, 0.26], [4.83, 7.5, 8.81], [9.47, 5.89, 1.27], [3.29, 3.68, 3.99], [6.88, 9.56, 9.24], [9.29, 10.84, 8.4], [8.57, 6.99, 7.02], [3.39, 6.62, 0.5], [1.99, 1.18, 6.19], [2.52, 1.25, 0.19], [2.52, 6.4, 3.8], [1.09, 6.33, 1.44], [4.4, 9.42, 0.35], [10.09, 1.66, 6.35], [6.59, 3.71, 5.2]], "Y": [[1.76, 2.9, 2.55], [10.39, 6.21, 3.34], [2.68, 8.53, 8.95], [7.24, 0.46, 5.0], [8.86, 10.09, 10.46], [10.34, 5.84, 7.84], [8.83, 2.16, 8.15]], "Zr": [[8.08, 8.99, 2.56], [5.64, 0.06, 8.19], [0.22, 10.81, 6.84], [0.66, 1.9, 10.32], [4.08, 2.68, 10.33], [7.43, 5.54, 6.13], [6.76, 1.89, 0.73], [2.22, 2.57, 7.59], [10.5, 7.44, 0.1], [4.82, 2.34, 3.46], [5.82, 8.25, 10.49], [8.39, 8.99, 7.52], [2.27, 4.99, 5.23], [4.86, 5.38, 1.33], [9.53, 4.31, 10.89], [1.71, 8.05, 5.43]]}}, "density": {"method": "The volume that VASP's r²SCAN+rVV10 gave after the learned potential's quench.", "known_error": "It was 4% from the measured density (root mean square) in 45 oxide glasses and dense films.", "g_per_cm3": 6.72}, "thermal_conductivity": {"method": "Calculated by the harmonic theory of Allen and Feldman, in r²SCAN+rVV10 without spin, by our plane-wave PAW DFT code. That relaxed the cell's atoms again at its volume, to 0.003 eV/Å, and found its force constants by perturbation theory, at 500 eV and Γ. They were interpolated to 4×4×4 wavevectors, with the long-ranged forces of the Born charges. A mode's diffusivity sums its couplings to the others by the heat flux, and we gave that sum's delta function a Gaussian's standard deviation of 1.1 meV, which is four spacings of the lower half of the modes. The modes have Bose–Einstein statistics, and the structure is frozen at every temperature. Anharmonicity, the long free paths of sound waves, any electrons' heat and a film's interfaces are left out.", "known_error": "It usually reads low, and it failed its check on films. For about 55 bulk oxide glasses at room temperature, it gave a median 0.8 of the measured value, and 0.65 to 1.1 for eight in ten. About a quarter of those were measured as diffusivities, which we multiplied by our own heat capacities. For 19 oxide and nitride films the median was 0.8 too, but that range was 0.5 to 1.6, and it predicted the changes between one laboratory's films no better than assuming none. In–Zn and In–Ga–Zn oxides read 0.45 to 0.75, and no oxide of Hf or Zr could be checked. Other temperatures are nearly unchecked, and the cold values can be much lower still, as Si₃N₄'s was at 100 K.", "at_300_k_w_per_m_k": 0.902, "along_x_y_and_z_at_300_k_w_per_m_k": [0.886, 0.932, 0.889], "by_temperature_w_per_m_k": {"100 K": 0.452, "150 K": 0.627, "200 K": 0.752, "250 K": 0.84, "300 K": 0.902, "400 K": 0.979, "500 K": 1.02, "600 K": 1.05}}, "dielectric_response": {"method": "Perturbation theory in r²SCAN+rVV10 by our DFT code, on a shifted 2×2×2 mesh, with the ions' part from the harmonic modes at Γ. One soft mode can dominate that part in a cell.", "known_error": "These weren't themselves checked against measurements. In 356 oxide cells both constants were a median 2% above those of a method in VASP, whose static constant erred by about 25% against measured oxides. That one was 1.6 to 1.8 times too high for five of nine films with much La or Zr, and only 0.4 to 0.6 of the four highest measured constants, those of Nb₂O₅, SrTa₂O₆, LaLuO₃ and a bismuth borate.", "electronic_dielectric_constant": 4.59, "static_dielectric_constant": 22.3, "mean_born_charges_e": {"Hf": 4.83, "N": -3.1, "O": -2.56, "Y": 3.99, "Zr": 5.02}}, "notes_on_the_results": {"remarks": ["1 of the 6 melts showed Bragg peaks at first, and ended amorphous only when cooled again, faster."]}, "run_times": ["r²SCAN+rVV10 relaxation, perturbation theory with a field and Allen–Feldman sums in our DFT code (99 atoms): 646 s on 16 vCPUs (AMD EPYC)."]}